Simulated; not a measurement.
{"material": "ZrSi", "structure_type": "CrB type", "space_group": "Cmcm (63)", "method": "Plane-wave PAW DFT, on a perfect, fully ordered crystal. r²SCAN, PBEsol and RPBE each relaxed it at 0 K within its space group, and searched its primitive cell for a lower electronic or magnetic state. Each keeps its own lattice. The main method is r²SCAN, whose lattice and moments any further method takes, with no such search. Spin–orbit coupling is left out unless it's named. Each film or square line is a flawless single crystal at 295 K, with the bulk's bands, and with walls that are assumed to scatter every electron diffusely. Grain boundaries, liners, surface states and confinement are left out, so the narrowest widths only show that model's limit. It's solved in the relaxation-time approximation, in which each state takes the transport time of the nearest patch of the Fermi surface in the bulk's full Boltzmann solution for scattering by phonons. A mean is over 192 evenly spread orientations, as for long grains in series.", "lab_check": "This model passed its lab check on elemental metals' films. With diffuse faces the main method differed from 16 measured rises in resistivity of thin single-crystal films, of 6 elemental metals and nearly all from one laboratory, by 39% on average (12 too low), where our limit for passing is 50%, and gave about half of the one magnet's. It differed from 12 less certain values by a factor of 1.5 on average. An earlier study of this model missed a stricter limit on more films. Lines are unchecked. No compound has a firm check.", "conventional_cell_by_method": {"r²SCAN": {"a_A": 3.7687, "b_A": 9.945, "c_A": 3.7603}, "PBEsol": {"a_A": 3.7316, "b_A": 9.8795, "c_A": 3.7416}, "RPBE": {"a_A": 3.797, "b_A": 10.0116, "c_A": 3.7897}}, "primitive_cell_in_r²SCAN": {"vectors_A": [[1.8844, -4.9725, 0.0], [1.8844, 4.9725, 0.0], [0.0, 0.0, 3.7603]], "fractional_sites": [["Zr", 0.1451, 0.8549, 0.25], ["Zr", 0.8549, 0.1451, 0.75], ["Si", 0.4221, 0.5779, 0.25], ["Si", 0.5779, 0.4221, 0.75]]}, "largest_difference_from_a_fuller_solution_on_the_Cartesian_axes_at_5_to_20_nm_percent": {"r²SCAN": 1.1, "PBEsol": 1.5, "RPBE": 1.1, "r²SCAN with spin–orbit coupling": 1.2}, "widths_nm": [2, 3, 4, 5, 7, 10, 15, 20, 30, 50], "mean_resistivity_uohm_cm": {"r²SCAN": {"bulk": 13.1, "film": [61.8, 47.6, 40.0, 35.2, 29.4, 24.8, 21.0, 19.0, 17.0, 15.3], "line": [130.0, 91.6, 72.3, 60.6, 47.1, 36.9, 28.8, 24.8, 20.7, 17.5]}, "PBEsol": {"bulk": 11.8, "film": [58.7, 45.0, 37.7, 33.1, 27.6, 23.2, 19.5, 17.6, 15.6, 14.0], "line": [125.0, 88.0, 69.3, 58.0, 44.9, 35.0, 27.2, 23.2, 19.3, 16.1]}, "RPBE": {"bulk": 13.8, "film": [63.9, 49.2, 41.4, 36.4, 30.5, 25.8, 21.8, 19.8, 17.7, 16.0], "line": [133.0, 94.2, 74.4, 62.4, 48.6, 38.1, 29.9, 25.7, 21.5, 18.2]}, "r²SCAN with spin–orbit coupling": {"bulk": 13.4, "film": [63.2, 48.6, 40.9, 36.0, 30.1, 25.4, 21.5, 19.5, 17.4, 15.7], "line": [132.0, 93.4, 73.7, 61.8, 48.1, 37.7, 29.5, 25.3, 21.2, 17.9]}}, "least_and_most_of_the_orientations_tried_in_r²SCAN_uohm_cm": {"film": {"5 nm": [21.7, 49.8], "10 nm": [16.8, 32.8], "20 nm": [14.0, 23.6]}, "line": {"5 nm": [44.8, 76.0], "10 nm": [28.4, 44.6], "20 nm": [19.9, 29.0]}}, "by_top_face_in_r²SCAN_uohm_cm": {"(001), with the current along [100]": {"film": {"5 nm": 49.8, "10 nm": 32.8, "20 nm": 23.6}, "line": {"5 nm": 74.1, "10 nm": 44.1, "20 nm": 28.9}}, "(001), with the current at right angles to [100]": {"film": {"5 nm": 31.1, "10 nm": 23.0, "20 nm": 18.5}, "line": {"5 nm": 46.3, "10 nm": 30.7, "20 nm": 22.5}}, "(100), with the current along [001]": {"film": {"5 nm": 33.8, "10 nm": 23.2, "20 nm": 17.2}, "line": {"5 nm": 45.5, "10 nm": 28.8, "20 nm": 19.9}}, "(100), with the current at right angles to [001]": {"film": {"5 nm": 31.4, "10 nm": 23.2, "20 nm": 18.6}, "line": {"5 nm": 46.3, "10 nm": 30.7, "20 nm": 22.5}}, "(010), with the current along [001]": {"film": {"5 nm": 21.7, "10 nm": 16.8, "20 nm": 14.0}, "line": {"5 nm": 45.6, "10 nm": 28.8, "20 nm": 20.0}}, "(010), with the current at right angles to [001]": {"film": {"5 nm": 33.4, "10 nm": 24.6, "20 nm": 19.6}, "line": {"5 nm": 74.1, "10 nm": 44.2, "20 nm": 28.9}}, "(110), with the current along [001]": {"film": {"5 nm": 32.7, "10 nm": 22.6, "20 nm": 16.9}, "line": {"5 nm": 45.7, "10 nm": 28.9, "20 nm": 20.0}}, "(110), with the current at right angles to [001]": {"film": {"5 nm": 35.8, "10 nm": 25.4, "20 nm": 19.7}, "line": {"5 nm": 55.8, "10 nm": 35.1, "20 nm": 24.4}}, "(101), with the current along [10-1]": {"film": {"5 nm": 28.9, "10 nm": 21.4, "20 nm": 17.2}, "line": {"5 nm": 46.9, "10 nm": 30.3, "20 nm": 21.5}}, "(101), with the current at right angles to [10-1]": {"film": {"5 nm": 28.3, "10 nm": 21.8, "20 nm": 18.0}, "line": {"5 nm": 46.0, "10 nm": 30.5, "20 nm": 22.3}}, "(011), with the current along [100]": {"film": {"5 nm": 46.8, "10 nm": 31.5, "20 nm": 23.1}, "line": {"5 nm": 74.3, "10 nm": 44.3, "20 nm": 29.0}}, "(011), with the current at right angles to [100]": {"film": {"5 nm": 35.3, "10 nm": 25.0, "20 nm": 19.3}, "line": {"5 nm": 55.9, "10 nm": 34.7, "20 nm": 23.9}}, "(111), with the current along [1-10]": {"film": {"5 nm": 33.3, "10 nm": 24.2, "20 nm": 19.2}, "line": {"5 nm": 55.8, "10 nm": 35.0, "20 nm": 24.4}}, "(111), with the current at right angles to [1-10]": {"film": {"5 nm": 29.5, "10 nm": 21.6, "20 nm": 17.2}, "line": {"5 nm": 49.7, "10 nm": 31.3, "20 nm": 21.8}}}, "mean_resistivity_of_a_10_nm_line": {"range_across_methods_as_percent_of_their_mean": 8.5, "over_copper's_in_the_same_functional": {"r²SCAN": 4.54, "PBEsol": 4.36, "RPBE": 4.39, "r²SCAN with spin–orbit coupling": 4.64}}, "mean_resistivity_of_a_5_nm_line": {"range_across_methods_as_percent_of_their_mean": 7.3, "over_copper's_in_the_same_functional": {"r²SCAN": 4.17, "PBEsol": 4.04, "RPBE": 4.05, "r²SCAN with spin–orbit coupling": 4.26}}, "run_times": ["r²SCAN relaxation of the crystal, with a search for lower electronic states, in the DFT code (4 atoms): 105 s on 16 vCPUs (AMD EPYC).", "PBEsol relaxation of the crystal, with a search for lower electronic states, in the DFT code (4 atoms): 50 s on 32 vCPUs (AMD EPYC).", "RPBE relaxation of the crystal, with a search for lower electronic states, in the DFT code (4 atoms): 58 s on 32 vCPUs (AMD EPYC).", "r²SCAN phonons and phonon-limited resistivity, in the DFT code (4 atoms): 1,166 s on 32 vCPUs (AMD EPYC).", "PBEsol phonons and phonon-limited resistivity, in the DFT code (4 atoms): 610 s on 32 vCPUs (AMD EPYC).", "RPBE phonons and phonon-limited resistivity, in the DFT code (4 atoms): 704 s on 32 vCPUs (AMD EPYC).", "r²SCAN with spin–orbit coupling phonons and phonon-limited resistivity, in the DFT code (4 atoms): 5,964 s on 32 vCPUs (AMD EPYC)."]}